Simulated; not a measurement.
{"formula": "Cs2Pt(CO3)2", "space_group": "C2/m", "property": "relaxed structure and formation energy", "method": {"name": "r²SCAN", "program": "dft", "known_error": "On oxides and halides in our tests, it missed measured formation enthalpies by 0.07 eV per atom and volumes by 1% on average. Its competing phases and elements may have used any of our builds. Put on one zero, their energies agreed within 0.13 meV per atom in nine of ten, but about one magnetic run in fifty ended in another state."}, "notes": ["A learned potential took the relaxation's first steps, and DFT finished it. No distortion of lower symmetry was looked for, except any that an order of spins or orbitals brings, so the crystal may be unstable against one.", "The values with spin–orbit coupling rest on a further run, with no atom moved. All the others leave it out.", "The hull is built from a list of measured and predicted phases of these elements, in the same method. Most of those were relaxed by a learned potential and then loosely by DFT, which in a few left the potential's cell as it was.", "In our tests the cohesive energies of 22 transition metals missed by 0.4 eV per atom on average, and a compound carries its elements' errors in proportion.", "A label such as O1 counts that element's sites, in the structure's order.", "The formation energy is relative to bcc Cs, fcc Pt, graphite and O₂ molecules.", "Our list of phases has no other structure of this formula, so none was compared.", "In our tests on compounds of Rh, Ir, Pd, Pt or Au with oxygen or a halogen, the gap in r²SCAN was typically 30 to 50% narrower than HSE06's, which may itself be too wide."], "structure": {"cell": {"a": 12.711, "b": 5.085, "c": 6.764, "beta": 116.55}, "sites": [["Cs", "4i", 0.1903, 0, 0.7021], ["Pt", "2a", 0, 0, 0], ["C", "4i", 0.4996, 0, 0.7934], ["O", "4i", 0.3944, 0, 0.1602], ["O", "8j", 0.0631, 0.2834, 0.2372]], "relaxed_in": "r²SCAN", "before_relaxation": {"source": "a calculated one from the Alexandria database", "space_group": "C2/m", "cell": {"a": 12.978, "b": 5.132, "c": 6.948, "beta": 117.69}, "sites": [["Cs", "4i", 0.191, 0, 0.7042], ["Pt", "2a", 0, 0, 0], ["C", "4i", 0.4986, 0, 0.7938], ["O", "4i", 0.3964, 0, 0.1632], ["O", "8j", 0.0642, 0.2836, 0.2361]]}}, "values": {"formation_energy_eV_per_atom": -1.506, "energy_above_hull_meV_per_atom": 22, "cohesive_energy_eV_per_atom": 5.08, "band_gap_eV": 1.72, "gap_is_direct": false, "least_direct_gap_eV": 1.73, "density_g_per_cm3": 4.93, "volume_Å3_per_atom": 17.77, "magnetic_order": "none", "formation_energy_with_spin_orbit_eV_per_atom": -1.504, "band_gap_with_spin_orbit_eV": 1.74, "least_direct_gap_with_spin_orbit_eV": 1.75, "dimensions_of_bonding": 3, "is_polar": false, "nearest_neighbours_Å": {"C–O": 1.24, "Pt–O": 2.04, "Cs–O": 3.02}, "neighbours": {"Cs": "7 O (1 at 3.02, 2 at 3.06 and 4 at 3.17 Å) [2 more O at 3.71 Å]", "Pt": "4 O at 2.04 Å [PtO₄ square]", "C": "3 O (1 at 1.24 and 2 at 1.32 Å)", "O1": "1 C at 1.24 Å and 3 Cs (1 at 3.02 and 2 at 3.06 Å)", "O2": "1 C at 1.32 Å, 1 Pt at 2.04 Å (C–O–Pt 118°) and 2 Cs at 3.17 Å"}, "shortest_distances_of_other_pairs_Å": {"Cs–Pt": 3.78}, "lowest_mixture_of_other_formulas": [{"formula": "Cs2C2O5", "space_group": "P2_1", "share_of_atoms": 0.818, "formation_energy_eV_per_atom": -1.755, "structure_is_from": "our own calculations"}, {"formula": "Pt3O4", "space_group": "Pm-3n", "share_of_atoms": 0.159, "formation_energy_eV_per_atom": -0.575, "structure_is_from": "the Materials Project"}, {"formula": "Pt", "share_of_atoms": 0.023}], "energy_above_that_mixture_meV_per_atom": 22}, "notes_on_the_results": {"notes": ["Through its 4 O, Pt shares corners with 4 C. Through its 3 O, C shares corners with 2 Pt. That count leaves out Cs.", "The relaxed crystal is itself among the listed phases, one from Alexandria.", "No moments survive from a start with parallel spins.", "The band gap is indirect, from the zone-boundary point k = (0.5, 0.5, −0.5) to the zone-boundary point k = (0.5, 0.5, 0). The least direct gap lies at the zone-boundary point k = (0.5, 0.5, 0). Here k is in the reciprocal axes of the conventional cell."]}, "run_times": {"relaxation_and_ground_state": ["The learned potential PET-MAD, first guess at the structure, which DFT may not use (11 atoms): 16 s on 4 vCPUs (AMD EPYC).", "r²SCAN single point, 3 runs (11 atoms): from 8 s (36 k-points) to 22 s (240 k-points) on 4 vCPUs (Intel Xeon), summing to 44 s.", "r²SCAN relaxation (11 atoms, 48 k-points, 6 steps): 19 s on 4 vCPUs (Intel Xeon).", "r²SCAN single point with band energies, 2 runs (11 atoms, 48 k-points): 11 s (bands at 34 k-points) and 17 s (bands at 87 k-points) on 4 vCPUs (Intel Xeon).", "r²SCAN+SOC single point with band energies (11 atoms, 36 k-points, bands at 12 k-points): 12 s on 16 vCPUs (Intel Xeon).", "Together these used 10 vCPU-minutes."]}}